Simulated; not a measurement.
{"formula": "Na3Zn2PdO6", "space_group": "C2/m", "property": "plasma frequency and Fermi velocity", "method": {"name": "r²SCAN", "program": "The DFT code and BoltzTraP2 26.3.1", "known_error": "In our tests on 28 metals, its plasma frequencies missed the measured ones by 13% in the median and were mostly too high, most of all in the magnets Fe and FeSn, at 1.7 and 2.6 times the measured."}, "notes": ["BoltzTraP2 interpolated the bands from 1161 irreducible k-points. The sums over the Fermi surface are at 300 K, without spin–orbit coupling. The plasma frequency is Drude's, unscreened. All electrons are taken to have one mean free path λ, which isn't calculated. Correlations that make electrons heavier are left out.", "These are the figures of the magnetic order that is given, and can change much with that order.", "The remaining notes are on the crystal's structure and ground state.", "Without a U, r²SCAN can turn an insulating oxide or halide with moments into a metal.", "r²SCAN can give a metal moments that are too large, or that the real one lacks, and can choose the wrong order."], "structure": {"cell": {"a": 5.321, "b": 9.208, "c": 5.542, "beta": 108.84}, "sites": [["Na", "2a", 0, 0, 0], ["Na", "4g", 0, 0.3302, 0], ["Zn", "4h", 0, 0.1669, 0.5], ["Pd", "2d", 0, 0.5, 0.5], ["O", "4i", 0.2492, 0, 0.7037], ["O", "8j", 0.2279, 0.3401, 0.7056]], "relaxed_in": "r²SCAN", "starting_structure": "a calculated one from the Alexandria database"}, "values": {"plasma_frequency_eV": 1.39, "rms_fermi_velocity_1e5_m_per_s": 1.11, "resistivity_times_mean_free_path_1e-16_ohm_m2": 29.8, "lowest_plasma_frequency_eV": 0.99, "highest_plasma_frequency_eV": 1.59, "resistivity_times_mean_free_path_along_best_axis_1e-16_ohm_m2": 23.5, "resistivity_times_mean_free_path_along_worst_axis_1e-16_ohm_m2": 51.5, "spin_polarisation_of_current_percent": -100}, "ground_state": {"method": "r²SCAN", "program": "dft", "energy_above_hull_meV_per_atom": 18, "magnetic_order": "ferromagnetic", "kind_of_order_is_decided_in_this_method": false}, "notes_on_the_results": {"notes": ["The plasma frequency is 1.59 eV along b, 1.51 at 9° from a and 0.99 at 9° from the normal to the ab plane, with a root mean square of 1.39.", "The resistivity times λ is 23.5 × 10⁻¹⁶ Ω m² along b, 25.8 at 9° from the normal to the bc plane and 51.5 at 9° from c, with a harmonic mean of 29.8.", "The mean plasma frequency is 0.03 eV for the majority spin and 1.39 eV for the minority spin, which add in squares. In these sums the two spins have 0.00 and 0.64 states per eV and atom. With one relaxation time, the current's spin polarisation is 100%, in favour of the minority spin.", "The remaining notes are on the crystal's structure and ground state.", "The ground state's Fermi level lies about 0.3 eV below a gap of about 1.9 eV, with 1 hole between them for every 12 atoms."]}, "run_times": {"this_property": ["r²SCAN single point with band energies, 6 runs (12 atoms, 800 k-points, spin-polarised): from 44 s (bands at 320 k-points) to 74 s (bands at 580 k-points) on 16 vCPUs (Intel Xeon), summing to 5.1 min.", "BoltzTraP2, band interpolation and Boltzmann transport, 3 runs (12 atoms, 8 bands): from 4 s (165 irreducible k-points) to 7 s (1,161 irreducible k-points) on 4 vCPUs (AMD EPYC), summing to 15 s.", "Together these used 82 vCPU-minutes."]}}